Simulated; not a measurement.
{"formula": "KCuPaSe3", "space_group": "Cmcm", "property": "relaxed structure and formation energy", "method": {"name": "r²SCAN+rVV10", "program": "dft", "known_error": "On compounds of Pa to Cm in our tests, with or without rVV10, it missed over 50 measured formation enthalpies by 0.07 to 0.08 eV per atom and 147 volumes by 2.2% on average. Its competing phases and elements may have used any of our builds. Put on one zero, their energies agreed within 0.13 meV per atom in nine of ten, but about one magnetic run in fifty ended in another state."}, "notes": ["A learned potential took the relaxation's first steps, and DFT finished it. No distortion of lower symmetry was looked for, except any that an order of spins or orbitals brings, so the crystal may be unstable against one.", "The values with spin–orbit coupling rest on a further run, with no atom moved and the spins started along c. All the others leave it out. With Pa to Cm we haven't tested the coupling's effect on the formation energy against measurement, and it can differ much between functionals and between programs.", "The hull is built from a list of measured and predicted phases of these elements, in the same method. Most of those were relaxed by a learned potential and then loosely by DFT, which in a few left the potential's cell as it was.", "In our tests the cohesive energies of 22 transition metals missed by 0.4 eV per atom on average, and a compound carries its elements' errors in proportion.", "In our tests the cohesive energies of Th to Cm missed by up to 1 eV per atom.", "A label such as Se1 counts that element's sites, in the structure's order.", "The formation energy is relative to bcc K, fcc Cu, tetragonal Pa and trigonal Se.", "Our list of phases has no other structure of this formula, so none was compared.", "Few compounds of Pa have been made, so a missing competing phase is likelier than usual.", "A partly filled 5f shell has several states in r²SCAN, and a calculation can end in one that is up to 0.1 eV per atom above the lowest, with another gap and another ranking of the magnetic orders.", "The moments on protactinium are the spins alone, without the orbital moment, which opposes the spin and is usually as large or larger. The real moments on protactinium, and their order, may be quite different, or they may vanish.", "Protactinium has no stable isotope, so this crystal is radioactive.", "Its gap is called direct or indirect in the zone of the magnetic cell, which is twice as large as the crystal's primitive cell and folds its bands. r²SCAN puts the filled 5f levels of protactinium too high and the empty ones too low, so the real gap may be much wider than r²SCAN's.", "With spin–orbit coupling a gap in r²SCAN+rVV10 is usually too narrow, so it needn't be nearer the real one than the gap without.", "r²SCAN+rVV10 can choose the wrong magnetic order, or give one to a crystal that really has none."], "caution": "Some of these results are doubtful; see the notes after them.", "structure": {"cell": {"a": 4.141, "b": 14.229, "c": 10.754}, "sites": [["K", "4c", 0, 0.2543, 0.25], ["Cu", "4c", 0, 0.5325, 0.25], ["Pa", "4a", 0, 0, 0], ["Se", "4c", 0, 0.9328, 0.25], ["Se", "8f", 0, 0.3693, 0.5648]], "relaxed_in": "r²SCAN+rVV10", "before_relaxation": {"source": "a calculated one from the Open Quantum Materials Database", "space_group": "Cmcm", "cell": {"a": 4.092, "b": 14.728, "c": 10.746}, "sites": [["K", "4c", 0, 0.2535, 0.25], ["Cu", "4c", 0, 0.5326, 0.25], ["Pa", "4a", 0, 0, 0], ["Se", "4c", 0, 0.9334, 0.25], ["Se", "8f", 0, 0.3721, 0.5635]]}}, "values": {"formation_energy_eV_per_atom": -1.357, "energy_above_hull_meV_per_atom": 0, "cohesive_energy_eV_per_atom": 4.69, "band_gap_eV": 0.75, "gap_is_direct": false, "least_direct_gap_eV": 0.76, "density_g_per_cm3": 5.98, "volume_Å3_per_atom": 26.4, "magnetic_order": "antiferromagnetic", "kind_of_order_is_decided_in_this_method": true, "net_moment_μB_per_formula_unit": 0.0, "formation_energy_with_spin_orbit_eV_per_atom": -1.353, "band_gap_with_spin_orbit_eV": 0.61, "dimensions_of_bonding": 3, "is_polar": false, "nearest_neighbours_Å": {"Cu–Se": 2.43, "Pa–Se": 2.85, "K–Se": 3.28}, "neighbours": {"K": "8 Se (2 at 3.28, 4 at 3.37 and 2 at 3.76 Å) and 2 Cu at 3.77 Å", "Cu": "4 Se (2 at 2.43 and 2 at 2.51 Å) [CuSe₄ tetrahedron]", "Pa": "6 Se (2 at 2.85 and 4 at 2.87 Å) [PaSe₆ octahedron]", "Se1": "2 Cu at 2.51 Å (111° apart), 2 Pa at 2.85 Å and 2 K at 3.28 Å", "Se2": "1 Cu at 2.43 Å, 2 Pa at 2.87 Å and 3 K (2 at 3.37 and 1 at 3.76 Å)"}, "shortest_distances_of_other_pairs_Å": {"Cu–Pa": 3.42}, "lowest_mixture_of_other_formulas": [{"formula": "KPa2Se5", "space_group": "I4/mcm", "share_of_atoms": 0.444, "formation_energy_eV_per_atom": -1.639, "structure_is_from": "Alexandria"}, {"formula": "K3PaSe4", "space_group": "P2/c", "share_of_atoms": 0.222, "formation_energy_eV_per_atom": -1.612, "structure_is_by_analogy": true}, {"formula": "KCuPaSe4", "space_group": "P2_1/m", "share_of_atoms": 0.194, "formation_energy_eV_per_atom": -1.206, "structure_is_from": "Alexandria"}, {"formula": "Cu", "share_of_atoms": 0.139}], "energy_above_that_mixture_meV_per_atom": -35}, "notes_on_the_results": {"notes": ["Through its 4 Se, Cu shares edges with 4 Pa, and corners with 2 Cu (Cu–Se–Cu 111°). Through its 6 Se, Pa shares edges with 4 Cu and 2 Pa, and corners with 2 Pa (Pa–Se–Pa 141°). That count leaves out K.", "The relaxed crystal is itself among the listed phases, one built by analogy with a form of KCuUSe₃.", "Spin–orbit coupling changes the gap by at most a third, and on average narrows the direct gaps by under a third of the least one, so the bands are taken not to be inverted by it. Its band edges weren't searched for again with spin–orbit coupling, so its gap with that may be too wide."]}, "run_times": {"relaxation_and_ground_state": ["The learned potential PET-MAD, first guess at the structure, which DFT may not use (12 atoms): 16 s on 4 vCPUs (AMD EPYC).", "r²SCAN+rVV10 single point, 2 runs (12 atoms): 37 s (120 k-points, light settings) and 67 s (48 k-points, spin-polarised) on 4 vCPUs (Intel Xeon).", "r²SCAN+rVV10 single point, 15 runs (spin-polarised): from 15 s (12 atoms, 120 k-points, light settings) to 96 s (24 atoms, 72 k-points) on 16 vCPUs, summing to 9.3 min.", "r²SCAN+rVV10 relaxation, 2 runs (spin-polarised): 35 s (12 atoms, 144 k-points, 6 steps) and 57 s (24 atoms, 36 k-points, 5 steps) on 16 vCPUs (Intel Xeon).", "r²SCAN+rVV10 single point with band energies, 3 runs (24 atoms, spin-polarised): from 42 s (20 k-points, bands at 17 k-points) to 2.8 min (72 k-points, bands at 90 k-points) on 16 vCPUs (Intel Xeon), summing to 4.8 min.", "r²SCAN+rVV10+SOC single point with band energies (24 atoms, 20 k-points, bands at 17 k-points): 3.6 min on 16 vCPUs (Intel Xeon).", "Together these used 5.2 vCPU-hours."]}}